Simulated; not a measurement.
{"series": "Capture at the (+2/+1) level of Al_In in bixbyite In₂O₃, alone and with a neighbouring defect", "what_changes": "the neighbour", "about": "These values are gathered from the members' own records, and the series may have further members that aren't given here. A pair of members is compared in the methods that have both. The methods disagree on it if two put it in opposite orders, each by more than any stated margin, and it's otherwise too close to tell if one is within that margin. Signs are counted likewise. A percentage is null where the mean size is within the margin. Agreement between methods doesn't show that they're right.", "quantities": [{"quantity": "the level above the valence band, in eV", "methods_and_checks": ["DFT, in supercells of 120 to 224 sites, with the screened hybrid HSE06, r²SCAN with 1/ε∞ of exact exchange (DD-r²SCAN), the middle-range hybrid HISS and plain r²SCAN. Each has its own band edges and its own curves, along the line between the two charges' minima. A small v is a vacancy. HSE06's levels passed their lab check, missing 55 measured ones, mostly in Si, Ge and GaN, by 0.13 eV on average (10% of the gap), while HISS's and r²SCAN's failed it. HSE06's differences within a host missed by 0.14 eV, nearly their own mean size, its only three in oxides were about 0.4 eV too shallow, and no gate oxide or silicon nitride was checked."], "members": [{"member": "Al_In–N_O", "note": "It lies on site 2 of In's 2 kinds (6 O at a mean 2.19 Å in the crystal). Its own record has further notes. In Al_In–N_O(+2), N has left its site.", "HSE06": 1.95, "DD-r²SCAN": 2.52, "HISS": 2.61, "r²SCAN": 1.09}, {"member": "Al_In–Mg_In", "note": "It lies on site 1 of In's 2 kinds (6 O at a mean 2.18 Å in the crystal) and site 2 of In's 2 kinds (6 O at a mean 2.19 Å in the crystal). Its own record has further notes. Its +1 is a form that was reached from a neighbouring charge, 0.15 eV (6% of the gap) under the search's, and other members may have such a form uncounted. The search for starts, in HSE06 or r²SCAN, met a state well under its own lowest Al_In–Mg_In(+2), at this charge or another, in which the host had rearranged further or another defect had formed. That state wasn't taken as a start. The search for starts, in HSE06 or r²SCAN, met a state well under its own lowest Al_In–Mg_In(+1), at this charge or another, in which the host had rearranged further or another defect had formed. That state wasn't taken as a start.", "DD-r²SCAN": 0.58, "HISS": 0.49}, {"member": "Al_In–Mo_In", "note": "It lies on site 1 of In's 2 kinds (6 O at a mean 2.18 Å in the crystal) and site 2 of In's 2 kinds (6 O at a mean 2.19 Å in the crystal). Its own record has further notes. It's outside the gap in r²SCAN.", "HSE06": 2.42, "DD-r²SCAN": 2.76, "HISS": 2.72, "r²SCAN": 1.79}]}, {"quantity": "the mean of the two charges' relaxation energies, in eV", "methods_and_checks": ["DFT, in supercells of 120 to 224 sites, with the screened hybrid HSE06, r²SCAN with 1/ε∞ of exact exchange (DD-r²SCAN), the middle-range hybrid HISS and plain r²SCAN. Each has its own band edges and its own curves, along the line between the two charges' minima. A small v is a vacancy. These missed their lab check: 20 in HSE06, mostly in GaN, were too large by 0.17 eV on average (53% of their mean), as an offset and not a factor, though changes within a host were good to 28%."], "members": [{"member": "Al_In–N_O", "note": "It lies on site 2 of In's 2 kinds (6 O at a mean 2.19 Å in the crystal). Its own record has further notes. In Al_In–N_O(+2), N has left its site. r²SCAN's rests on an extended curve.", "HSE06": 1.48, "DD-r²SCAN": 1.59, "HISS": 1.68, "r²SCAN": 1.28}, {"member": "Al_In–Mg_In", "note": "It lies on site 1 of In's 2 kinds (6 O at a mean 2.18 Å in the crystal) and site 2 of In's 2 kinds (6 O at a mean 2.19 Å in the crystal). Its own record has further notes. Its +1 is a form that was reached from a neighbouring charge, 0.15 eV (6% of the gap) under the search's, and other members may have such a form uncounted. HSE06's, DD-r²SCAN's and HISS's rest on an extended curve.", "HSE06": 1.13, "DD-r²SCAN": 1.21, "HISS": 1.37}, {"member": "Al_In–Mo_In", "note": "It lies on site 1 of In's 2 kinds (6 O at a mean 2.18 Å in the crystal) and site 2 of In's 2 kinds (6 O at a mean 2.19 Å in the crystal). Its own record has further notes. HSE06's and DD-r²SCAN's rest on an extended curve.", "HSE06": 1.13, "DD-r²SCAN": 1.2, "HISS": 1.28}], "agreement": {"margin": 0.03, "all methods": {"on_each_member's_sign": {"agree": 3, "disagree": 0}, "on_each_pair's_order": {"agree": 2, "disagree": 0, "too_close_to_tell": 1}}, "DD-r²SCAN against HSE06": {"on_each_member's_sign": {"agree": 3, "disagree": 0}, "on_each_pair's_order": {"agree": 2, "disagree": 0, "too_close_to_tell": 1}, "mean_difference": 0.0867, "mean_absolute_difference_as_percent_of_the_mean_size": 7.0, "mean_absolute_difference_in_changes_between_members_as_percent_of_their_mean_size": 11.4}, "HISS against HSE06": {"on_each_member's_sign": {"agree": 3, "disagree": 0}, "on_each_pair's_order": {"agree": 2, "disagree": 0, "too_close_to_tell": 1}, "mean_difference": 0.197, "mean_absolute_difference_as_percent_of_the_mean_size": 15.8, "mean_absolute_difference_in_changes_between_members_as_percent_of_their_mean_size": 25.7}}}, {"quantity": "the classical barrier to capturing an electron, in eV, where the level is in the gap and the curves give one under 2.5", "methods_and_checks": ["DFT, in supercells of 120 to 224 sites, with the screened hybrid HSE06, r²SCAN with 1/ε∞ of exact exchange (DD-r²SCAN), the middle-range hybrid HISS and plain r²SCAN. Each has its own band edges and its own curves, along the line between the two charges' minima. A small v is a vacancy. These missed their lab check: half of 16 in HSE06 were 0.12 to 2.3 eV where the measured activation energy is under 0.09, so a high one doesn't show that the real capture is slow."], "members": [{"member": "Al_In–N_O", "note": "It lies on site 2 of In's 2 kinds (6 O at a mean 2.19 Å in the crystal). Its own record has further notes. In Al_In–N_O(+2), N has left its site.", "DD-r²SCAN": 0.08}, {"member": "Al_In–Mg_In", "note": "It lies on site 1 of In's 2 kinds (6 O at a mean 2.18 Å in the crystal) and site 2 of In's 2 kinds (6 O at a mean 2.19 Å in the crystal). Its own record has further notes. Its +1 is a form that was reached from a neighbouring charge, 0.15 eV (6% of the gap) under the search's, and other members may have such a form uncounted. HSE06's, DD-r²SCAN's and HISS's rest on an extended curve."}, {"member": "Al_In–Mo_In", "note": "It lies on site 1 of In's 2 kinds (6 O at a mean 2.18 Å in the crystal) and site 2 of In's 2 kinds (6 O at a mean 2.19 Å in the crystal). Its own record has further notes. HSE06's and DD-r²SCAN's rest on an extended curve.", "DD-r²SCAN": 0.05, "HISS": 0.05}]}, {"quantity": "the classical barrier to capturing a hole, in eV, where the level is in the gap and the curves give one under 2.5", "methods_and_checks": ["DFT, in supercells of 120 to 224 sites, with the screened hybrid HSE06, r²SCAN with 1/ε∞ of exact exchange (DD-r²SCAN), the middle-range hybrid HISS and plain r²SCAN. Each has its own band edges and its own curves, along the line between the two charges' minima. A small v is a vacancy. These missed their lab check: half of 16 in HSE06 were 0.12 to 2.3 eV where the measured activation energy is under 0.09, so a high one doesn't show that the real capture is slow."], "members": [{"member": "Al_In–N_O", "note": "It lies on site 2 of In's 2 kinds (6 O at a mean 2.19 Å in the crystal). Its own record has further notes. In Al_In–N_O(+2), N has left its site.", "HSE06": 0.06, "r²SCAN": 0.01}, {"member": "Al_In–Mg_In", "note": "It lies on site 1 of In's 2 kinds (6 O at a mean 2.18 Å in the crystal) and site 2 of In's 2 kinds (6 O at a mean 2.19 Å in the crystal). Its own record has further notes. Its +1 is a form that was reached from a neighbouring charge, 0.15 eV (6% of the gap) under the search's, and other members may have such a form uncounted. HSE06's and DD-r²SCAN's rest on an extended curve.", "DD-r²SCAN": 0.06}, {"member": "Al_In–Mo_In", "note": "It lies on site 1 of In's 2 kinds (6 O at a mean 2.18 Å in the crystal) and site 2 of In's 2 kinds (6 O at a mean 2.19 Å in the crystal). Its own record has further notes. HSE06's, DD-r²SCAN's and HISS's rest on an extended curve."}]}]}